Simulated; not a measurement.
{"formula": "Lu3Y13O24", "space_group": "P1", "property": "relaxed structure and formation energy", "method": {"name": "r²SCAN", "program": "dft", "known_error": "On oxides and halides in our tests, it missed measured formation enthalpies by 0.07 eV per atom and volumes by 1% on average. Its competing phases and elements may have used any of our builds. Put on one zero, their energies agreed within 0.13 meV per atom in nine of ten, but about one magnetic run in fifty ended in another state."}, "notes": ["A learned potential took the relaxation's first steps, and DFT finished it. No distortion of lower symmetry was looked for, except any that an order of spins or orbitals brings, so the crystal may be unstable against one.", "The hull is built from a list of measured and predicted phases of these elements, in the same method. Most of those were relaxed by a learned potential and then loosely by DFT, which in a few left the potential's cell as it was.", "In our tests the cohesive energies of 22 transition metals missed by 0.4 eV per atom on average, and a compound carries its elements' errors in proportion.", "A label such as Lu1 counts that element's sites, in the structure's order.", "The formation energy is relative to hcp Lu (ferromagnetic in r²SCAN, unlike the real metal; the moments lower that metal by about 25 meV per Lu atom), hcp Y (ferromagnetic in r²SCAN, unlike the real metal; the moments lower that metal by about 40 meV per Y atom) and O₂ molecules.", "The gap in r²SCAN is typically 20 to 30% too narrow, by our tests."], "structure": {"cell": {"a": 9.138, "b": 9.146, "c": 9.151, "alpha": 109.48, "beta": 109.45, "gamma": 109.39}, "sites": [["Lu", "1a", 0, 0, 0], ["Lu", "1a", 0.2162, 0.7524, 0.9674], ["Lu", "1a", 0.4993, 0.0006, 0.4986], ["Y", "1a", 0.034, 0.7849, 0.2489], ["Y", "1a", 0.2487, 0.0323, 0.7827], ["Y", "1a", 0.2493, 0.5347, 0.2819], ["Y", "1a", 0.2829, 0.25, 0.5318], ["Y", "1a", 0.4667, 0.7191, 0.7503], ["Y", "1a", 0.4977, 0.5006, 1], ["Y", "1a", 0.5308, 0.2813, 0.2499], ["Y", "1a", 0.7158, 0.7511, 0.4684], ["Y", "1a", 0.7488, 0.9673, 0.2167], ["Y", "1a", 0.7504, 0.4681, 0.7186], ["Y", "1a", 0.782, 0.2488, 0.0321], ["Y", "1a", 0.9657, 0.217, 0.7507], ["Y", "1a", 0.9999, 0.5011, 0.5013], ["O", "1a", 0.0143, 0.4729, 0.7453], ["O", "1a", 0.0328, 0.0441, 0.2682], ["O", "1a", 0.043, 0.2684, 0.0329], ["O", "1a", 0.2273, 0.2705, 0.759], ["O", "1a", 0.2287, 0.4592, 0.4893], ["O", "1a", 0.2372, 0.7711, 0.7308], ["O", "1a", 0.2637, 0.9887, 0.5319], ["O", "1a", 0.2674, 0.0299, 0.0428], ["O", "1a", 0.2748, 0.7661, 0.2277], ["O", "1a", 0.457, 0.49, 0.2292], ["O", "1a", 0.4644, 0.7407, 0.0108], ["O", "1a", 0.4899, 0.2258, 0.4579], ["O", "1a", 0.5082, 0.7764, 0.5423], ["O", "1a", 0.5301, 0.2606, 0.9893], ["O", "1a", 0.5421, 0.5119, 0.7725], ["O", "1a", 0.724, 0.2352, 0.7681], ["O", "1a", 0.7319, 0.9669, 0.957], ["O", "1a", 0.7358, 0.0117, 0.4679], ["O", "1a", 0.7612, 0.23, 0.272], ["O", "1a", 0.7702, 0.5421, 0.5111], ["O", "1a", 0.7705, 0.7296, 0.2394], ["O", "1a", 0.9587, 0.733, 0.967], ["O", "1a", 0.966, 0.957, 0.732], ["O", "1a", 0.9886, 0.5326, 0.2598]], "relaxed_in": "r²SCAN", "before_relaxation": {"source": "a guess, made by putting other elements into another crystal's structure, and relaxing or resizing it with learned potentials", "space_group": "P1", "cell": {"a": 9.141, "b": 9.147, "c": 9.15, "alpha": 109.47, "beta": 109.46, "gamma": 109.41}, "sites": [["Lu", "1a", 0, 0, 0], ["Lu", "1a", 0.2163, 0.7528, 0.9682], ["Lu", "1a", 0.4983, 0.0002, 0.4981], ["Y", "1a", 0.0333, 0.7843, 0.2485], ["Y", "1a", 0.2477, 0.0314, 0.782], ["Y", "1a", 0.2484, 0.5341, 0.2814], ["Y", "1a", 0.2823, 0.2495, 0.5311], ["Y", "1a", 0.4664, 0.7191, 0.7502], ["Y", "1a", 0.4971, 0.5001, 0.9996], ["Y", "1a", 0.5298, 0.2805, 0.2495], ["Y", "1a", 0.7151, 0.7508, 0.4685], ["Y", "1a", 0.7486, 0.9671, 0.2167], ["Y", "1a", 0.7502, 0.4683, 0.7189], ["Y", "1a", 0.781, 0.248, 0.0313], ["Y", "1a", 0.965, 0.2168, 0.7503], ["Y", "1a", 0.9994, 0.5005, 0.5015], ["O", "1a", 0.0143, 0.4734, 0.7461], ["O", "1a", 0.0323, 0.0436, 0.2678], ["O", "1a", 0.0422, 0.2684, 0.0324], ["O", "1a", 0.2265, 0.2705, 0.7585], ["O", "1a", 0.228, 0.4585, 0.489], ["O", "1a", 0.2367, 0.7706, 0.7305], ["O", "1a", 0.2629, 0.9884, 0.5315], ["O", "1a", 0.2671, 0.0296, 0.0422], ["O", "1a", 0.2736, 0.7656, 0.2274], ["O", "1a", 0.4558, 0.489, 0.2285], ["O", "1a", 0.4641, 0.7408, 0.0108], ["O", "1a", 0.4892, 0.2252, 0.4575], ["O", "1a", 0.5073, 0.776, 0.5419], ["O", "1a", 0.5293, 0.26, 0.9885], ["O", "1a", 0.5422, 0.5121, 0.7726], ["O", "1a", 0.7234, 0.2349, 0.7677], ["O", "1a", 0.7318, 0.9665, 0.9567], ["O", "1a", 0.7344, 0.0109, 0.4674], ["O", "1a", 0.7602, 0.2291, 0.2717], ["O", "1a", 0.7698, 0.5418, 0.511], ["O", "1a", 0.7699, 0.7293, 0.2396], ["O", "1a", 0.9589, 0.7334, 0.967], ["O", "1a", 0.9655, 0.9573, 0.7321], ["O", "1a", 0.9876, 0.5321, 0.2597]]}}, "values": {"formation_energy_eV_per_atom": -3.867, "energy_above_hull_meV_per_atom": 2, "cohesive_energy_eV_per_atom": 7.24, "band_gap_eV": 4.42, "gap_is_direct": true, "least_direct_gap_eV": 4.42, "density_g_per_cm3": 5.82, "volume_Å3_per_atom": 14.74, "magnetic_order": "none", "dimensions_of_bonding": 3, "is_polar": true, "nearest_neighbours_Å": {"Lu–O": 2.21, "Y–O": 2.23}, "neighbours": {"Lu1, Lu2 and Lu3": "6 O at 2.21 to 2.30 Å", "Y1, Y2, Y3, Y4, Y5, Y6, Y7, Y8, Y9, Y10, Y11, Y12 and Y13": "6 O at 2.23 to 2.34 Å", "O1, O2, O3, O7, O11, O12, O13, O16, O17, O18 and O23": "1 Lu at 2.21 to 2.25 Å and 3 Y at 2.24 to 2.34 Å", "O4, O5, O10, O14, O15, O19, O20, O21 and O24": "4 Y at 2.24 to 2.33 Å", "O6": "3 Y (1 at 2.23, 1 at 2.26 and 1 at 2.27 Å) and 1 Lu at 2.29 Å", "O8 and O9": "2 Lu at 2.21 to 2.26 Å and 2 Y at 2.25 to 2.34 Å", "O22": "2 Lu at 2.24 and 2.30 Å and 2 Y at 2.25 and 2.27 Å"}, "shortest_distances_of_other_pairs_Å": {"Lu–Lu": 3.47, "Lu–Y": 3.47, "Y–Y": 3.49}, "lowest_mixture_of_other_formulas": [{"formula": "Y2O3", "space_group": "Ia-3", "share_of_atoms": 0.812, "formation_energy_eV_per_atom": -3.871, "structure_is_from": "the Materials Project"}, {"formula": "Lu2O3", "space_group": "Ia-3", "share_of_atoms": 0.188, "formation_energy_eV_per_atom": -3.86, "structure_is_from": "the Materials Project"}], "energy_above_that_mixture_meV_per_atom": 2}, "notes_on_the_results": {"notes": ["Through its 6 O, Lu1 shares edges with 1 Lu and 5 Y, and corners with 6 Y. Through its 6 O, Lu2 shares edges with 1 Lu and 5 Y, and corners with 1 Lu (Lu–O–Lu 126°) and 5 Y. Through its 6 O, Lu3 shares edges with 6 Y, and corners with 1 Lu (Lu–O–Lu 126°) and 5 Y. Through its 6 O, each Y shares edges with 0 to 3 Lu and 3 to 6 Y, and corners with 0 to 3 Lu and 3 to 6 Y (Y–O–Y 123 to 126°).", "Another structure of this formula, one built by analogy with a form of Gd₃Y₁₃O₂₄, in space group C2, lies 1 meV per atom below the crystal, which counts as a tie, and has nearly the same volume.", "The relaxed crystal is itself among the listed phases, one built by analogy with a form of Tm₃Y₁₃O₂₄.", "No moments survive from a start with parallel spins.", "The band gap is direct, at Γ."]}, "run_times": {"relaxation_and_ground_state": ["The learned potential PET-MAD, first guess at the structure, which DFT may not use (40 atoms): 17 s on 4 vCPUs (Intel Xeon).", "r²SCAN single point, 2 runs (40 atoms): 44 s (3×3×3 k-mesh, spin-polarised) and 66 s (4×4×4 k-mesh) on 16 vCPUs (AMD EPYC).", "r²SCAN relaxation (40 atoms, 3×3×3 k-mesh, 4 steps): 33 s on 16 vCPUs (AMD EPYC).", "r²SCAN single point with band energies, 2 runs (40 atoms, 3×3×3 k-mesh): 30 s (bands at 7 k-points) and 80 s (bands at 80 k-points) on 16 vCPUs (AMD EPYC).", "Together these used 69 vCPU-minutes."]}}